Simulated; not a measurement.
{"formula": "Zr4SnGe", "space_group": "P4/mcc", "property": "plasma frequency and Fermi velocity", "method": {"name": "r²SCAN", "program": "The DFT code and BoltzTraP2 26.3.1", "known_error": "In our tests on 28 metals, its plasma frequencies missed the measured ones by 13% in the median and were mostly too high, most of all in the magnets Fe and FeSn, at 1.7 and 2.6 times the measured."}, "notes": ["BoltzTraP2 interpolated the bands from 3570 irreducible k-points. The sums over the Fermi surface are at 300 K, without spin–orbit coupling. The plasma frequency is Drude's, unscreened. All electrons are taken to have one mean free path λ, which isn't calculated. Correlations that make electrons heavier are left out."], "values": {"plasma_frequency_eV": 3.1, "rms_fermi_velocity_1e5_m_per_s": 4.07, "resistivity_times_mean_free_path_1e-16_ohm_m2": 22.8, "lowest_plasma_frequency_eV": 2.5, "highest_plasma_frequency_eV": 4.04, "resistivity_times_mean_free_path_along_best_axis_1e-16_ohm_m2": 14.6, "resistivity_times_mean_free_path_along_worst_axis_1e-16_ohm_m2": 31.9}, "structure": {"cell": {"a": 6.797, "c": 5.577}, "sites": [["Zr", "8m", 0.1625, 0.3562, 0], ["Sn", "2a", 0, 0, 0.25], ["Ge", "2c", 0.5, 0.5, 0.25]], "relaxed_in": "r²SCAN", "starting_structure": "a calculated one from the Alexandria database"}, "ground_state": {"method": "r²SCAN", "program": "dft", "energy_above_hull_meV_per_atom": 56, "magnetic_order": "none"}, "notes_on_the_results": {"notes": ["The plasma frequency is 2.50 eV in the ab plane and 4.04 along c, with a root mean square of 3.10. On their own k-mesh, these sums have 0.48 states per eV and atom at the Fermi level.", "The resistivity times λ is 31.9 × 10⁻¹⁶ Ω m² in the ab plane and 14.6 along c, with a harmonic mean of 22.8."]}, "run_times": {"this_property": ["r²SCAN single point with band energies (12 atoms, 160 k-points, bands at 42 k-points): 17 s on 4 vCPUs (AMD EPYC).", "r²SCAN single point with band energies, 12 runs (12 atoms, 160 k-points): from 14 s (bands at 210 k-points) to 49 s (bands at 1,320 k-points) on 16 vCPUs, summing to 5.5 min.", "BoltzTraP2, band interpolation and Boltzmann transport, 5 runs (12 atoms, 10 bands): from 3 s (42 irreducible k-points) to 15 s (1,320 irreducible k-points) on 4 vCPUs (Intel Xeon), summing to 29 s.", "BoltzTraP2, band interpolation and Boltzmann transport (12 atoms, 10 bands, 3,570 irreducible k-points): 86 s on 32 vCPUs (AMD EPYC).", "Together these used 2.3 vCPU-hours."]}}